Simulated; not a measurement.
{"formula": "FeSc2NpO8", "space_group": "Cmmm", "property": "Bader charges", "method": {"name": "r²SCAN+U (U = 2.5 eV on Fe and 1 eV on Np), with Bader's analysis of the density", "program": "our DFT code", "known_error": "In our tests on over 100 crystals, our DFT code's and VASP's mean charges of an element differed by 0.01 e in the median, and by about 0.3 e at most, in perchlorates, where our DFT code's match a calculation with all the electrons."}, "notes": ["Sites are numbered by element in the order of the structure's list, and are given only where an element's atoms differ by 0.05 e or more.", "A Bader charge is not an oxidation state: in a salt it's usually smaller, and in an alloy it also counts how the atoms share the space.", "Our own script averages the atoms' charges, and gives any maximum of the density on a bond between two like atoms of a non-metal or metalloid to those atoms.", "The values leave out spin–orbit coupling.", "The remaining notes are on the crystal's structure and ground state.", "In our tests on oxides, the gap in r²SCAN with a U missed measured ones by 0.5 eV on average, and was about as often too wide as too narrow.", "With spin–orbit coupling a gap in r²SCAN+U is usually too narrow, so it needn't be nearer the real one than the gap without.", "r²SCAN+U can choose the wrong magnetic order, or give one to a crystal that really has none."], "structure": {"cell": {"a": 6.608, "b": 6.871, "c": 6.443}, "sites": [["Fe", "2a", 0, 0, 0], ["Sc", "4l", 0, 0.5, 0.2316], ["Np", "2d", 0, 0, 0.5], ["O", "4g", 0.2947, 0, 0], ["O", "4h", 0.2997, 0, 0.5], ["O", "8n", 0, 0.1889, 0.2581]], "relaxed_in": "r²SCAN+U (U = 2.5 eV on Fe and 1 eV on Np)", "starting_structure": "a calculated one from the Alexandria database"}, "values": {"mean_charges_e": {"Fe": 1.97, "Sc": 2.12, "Np": 2.98, "O": -1.15}, "charges_of_unlike_sites_e": {"O1": -1.28, "O2": -1.11, "O3": -1.1}, "mean_basin_volumes_Å3": {"Fe": 8.1, "Sc": 8.5, "Np": 13.1, "O": 13.5}}, "ground_state": {"method": "r²SCAN+U", "program": "our DFT code", "energy_above_hull_meV_per_atom": 110, "magnetic_order": "antiferromagnetic"}, "run_times": {"this_property": ["Our DFT code, r²SCAN+U single point with Bader charges (24 atoms, 128 k-points, spin-polarised): 40 s on 16 vCPUs (Intel Xeon)."]}}